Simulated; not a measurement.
{"formula": "HoNiSn", "space_group": "Pnma", "property": "Mössbauer parameters", "of": {"nucleus": "119Sn"}, "method": {"name": "r²SCAN", "program": "our DFT code", "known_error": "In our tests its isomer shifts missed 27 measured ones by 0.12 mm/s on average, and its splittings were typically a quarter off, and too large for tin(II)."}, "notes": ["The parameters are for atoms at rest. Velocities are for the γ ray of 23.87 keV. The splitting has the sign of eQVzz, for the excited level's tabulated quadrupole moment Q of −132 mb (Stone, IAEA, INDC(NDS)-0833, 2021).", "The isomer shift is against CaSnO₃ or SnO₂, from the density at the nucleus by a straight line that is fitted to the measured shifts of 27 sites. How well it ranks similar crystals hasn't been tested. Any hyperfine field from the 4f moments of Ho is left out.", "Spin–orbit coupling is left out, which can move the gradients at and beside Sn. In our tests it moved some heavy elements' by next to nothing, and Bi's in Bi₂Se₃ by over half.", "The remaining notes are on the crystal's structure and ground state.", "Ho is calculated as trivalent, with its 4f electrons held in the core, so their moment and levels are left out. Its PAW file is pslibrary's, regenerated with an added f projector that was set by agreement with VASP.", "The ground state's values with spin–orbit coupling are our DFT code's without it, plus the changes that VASP finds in r²SCAN, since our DFT code can't add it with our PAW files that hold 4f electrons in the core."], "values": {"sites": {"Sn": {"isomer_shift_mm_per_s": 1.64, "quadrupole_splitting_mm_per_s": -0.85, "Vzz_1e21_V_per_m2": 10.3, "asymmetry": 0.08, "Vzz_axis": "at 85° to its shortest bond (to Ni)"}}}, "structure": {"cell": {"a": 7.07, "b": 4.437, "c": 7.599}, "sites": [["Ho", "4c", 0.0138, 0.25, 0.203], ["Ni", "4c", 0.2999, 0.25, 0.9158], ["Sn", "4c", 0.1904, 0.25, 0.5872]], "relaxed_in": "r²SCAN", "starting_structure": "a calculated one from the Materials Project"}, "ground_state": {"method": "r²SCAN", "program": "our DFT code", "energy_above_hull_meV_per_atom": 0, "magnetic_order_without_4f_moments": "none"}, "notes_on_the_results": {"notes": ["By Löwdin's projections, Sn's valence shell holds 1.34 s and 3.25 p electrons, of which the p orbital along the axis of Vzz holds 1.04 electrons, and the two across it 1.11 each on average. These counts move charge from anions to cations, so they compare only between sites with like neighbours, and to about 0.03 electron. In our tests an imbalance of under 0.2 electron followed the gradient poorly. In a few test crystals an s electron was worth about +3.6 mm/s of shift, and a p electron −0.4."]}, "run_times": {"this_property": ["Our DFT code, r²SCAN single point with electric field gradients, 2 runs (12 atoms): 14 s (400 k-points) and 28 s (792 k-points) on 16 vCPUs (AMD EPYC).", "Our DFT code, r²SCAN single point (12 atoms, 400 k-points): 20 s on 16 vCPUs (AMD EPYC).", "Together these used 17 vCPU-minutes."]}}